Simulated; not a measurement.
{"formula": "Ca6In5Ga", "space_group": "Cmmm", "property": "relaxed structure and formation energy", "method": {"name": "r²SCAN", "program": "dft", "known_error": "On alloys and other crystals with few anions or none in our tests, it missed measured formation enthalpies by 0.05 eV per atom and volumes by 1.5% on average. Its competing phases and elements may have used any of our builds. Put on one zero, their energies agreed within 0.13 meV per atom in nine of ten, but about one magnetic run in fifty ended in another state."}, "notes": ["A learned potential took the relaxation's first steps, and DFT finished it. No distortion of lower symmetry was looked for, except any that an order of spins or orbitals brings, so the crystal may be unstable against one.", "The hull is built from a list of measured and predicted phases of these elements, in the same method. Most of those were relaxed by a learned potential and then loosely by DFT, which in a few left the potential's cell as it was.", "The states at the Fermi level are averaged over about 0.1 eV.", "A label such as Ca1 counts that element's sites, in the structure's order.", "The formation energy is relative to fcc Ca, tetragonal In and α-Ga.", "Our list of phases has no other structure of this formula, so none was compared."], "structure": {"cell": {"a": 5.382, "b": 16.154, "c": 7.618}, "sites": [["Ca", "4k", 0, 0, 0.2582], ["Ca", "8n", 0, 0.3373, 0.2531], ["In", "2b", 0.5, 0, 0], ["In", "4i", 0, 0.1683, 0], ["In", "4j", 0, 0.1702, 0.5], ["Ga", "2c", 0.5, 0, 0.5]], "relaxed_in": "r²SCAN", "before_relaxation": {"source": "a calculated one from the Alexandria database", "space_group": "Cmmm", "cell": {"a": 5.406, "b": 16.271, "c": 7.672}, "sites": [["Ca", "4k", 0, 0, 0.2583], ["Ca", "8n", 0, 0.3371, 0.2536], ["In", "2b", 0.5, 0, 0], ["In", "4i", 0, 0.168, 0], ["In", "4j", 0, 0.1695, 0.5], ["Ga", "2c", 0.5, 0, 0.5]]}}, "values": {"formation_energy_eV_per_atom": -0.557, "energy_above_hull_meV_per_atom": 21, "cohesive_energy_eV_per_atom": 2.83, "band_gap_eV": 0.0, "states_at_fermi_level_per_eV_per_atom": 0.42, "unenhanced_sommerfeld_coefficient_mJ_per_K2_per_mol_of_atoms": 0.98, "density_g_per_cm3": 4.43, "volume_Å3_per_atom": 27.59, "magnetic_order": "none", "dimensions_of_bonding": 3, "is_polar": false, "nearest_neighbours_Å": {"Ca–Ga": 3.23, "Ca–In": 3.26}, "neighbours": {"Ca1": "2 Ga at 3.26 Å, 6 In (2 at 3.31, 2 at 3.33 and 2 at 3.36 Å) and 6 Ca (1 at 3.68, 4 at 3.76 and 1 at 3.93 Å)", "Ca2": "1 Ga at 3.23 Å, 7 In at 3.26 to 3.34 Å and 6 Ca (3 at 3.76, 1 at 3.86 and 2 at 3.90 Å)", "In1": "8 Ca (4 at 3.26 and 4 at 3.33 Å)", "In2": "8 Ca (4 at 3.31, 2 at 3.34 and 2 at 3.36 Å)", "In3": "8 Ca (6 at 3.29 and 2 at 3.31 Å) and 4 In (2 at 3.73 and 2 at 3.81 Å)", "Ga": "8 Ca (4 at 3.23 and 4 at 3.26 Å) [cube]"}, "shortest_distances_of_other_pairs_Å": {"In–Ga": 3.81}, "lowest_mixture_of_other_formulas": [{"formula": "CaIn", "space_group": "I4/mmm", "share_of_atoms": 0.833, "formation_energy_eV_per_atom": -0.586, "structure_is_from": "the Materials Project"}, {"formula": "CaGa", "space_group": "Cmcm", "share_of_atoms": 0.167, "formation_energy_eV_per_atom": -0.534, "structure_is_from": "the Materials Project"}], "energy_above_that_mixture_meV_per_atom": 21}, "notes_on_the_results": {"notes": ["No moments survive from a start with parallel spins."]}, "run_times": {"relaxation_and_ground_state": ["The learned potential PET-MAD, first guess at the structure, which DFT may not use (12 atoms): 11 s on 4 vCPUs (AMD EPYC).", "r²SCAN single point, 2 runs (12 atoms): 15 s (120 k-points, light settings) and 23 s (24 k-points, spin-polarised) on 4 vCPUs (AMD EPYC).", "r²SCAN single point, 2 runs (12 atoms): 6 s (120 k-points, spin-polarised, light settings) and 8 s (270 k-points) on 16 vCPUs (AMD EPYC).", "r²SCAN relaxation (12 atoms, 144 k-points, 4 steps): 12 s on 16 vCPUs (AMD EPYC).", "r²SCAN single point with band energies (12 atoms, 144 k-points, bands at 116 k-points): 20 s on 16 vCPUs (AMD EPYC).", "Together these used 16 vCPU-minutes."]}}